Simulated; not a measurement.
{"film": "amorphous In–Zn oxide (In:Zn = 1:2)", "defect": "one H in an oxygen vacancy", "method": "Plane-wave PAW DFT in VASP 6.6.1, with the potentials In_d, Ga_d_GW, Zn, O and H, at 450 eV, in a periodic amorphous cell of about 72 metal atoms, made self-consistent at the one k-point (¼, ¼, ¼). Each run begins with a rough one in PBEsol, which in a charged cell gives a BRMIX warning, as it starts from neutral atoms. Every run is a single point at a structure that r²SCAN relaxed in our DFT code, in a cell that a learned potential had quenched. A defect's structure is a minimum from a search about one site. It needn't be the lowest there, nor its charge the stable one. The cell has one defect for about 100 O, and a uniform background cancels any charge. Its O are matched to the perfect film's by the least movement, which also names any vacant site, and a distance from the defect is from the nearest of that site and its H. r²SCAN and LAK are meta-GGAs, and HSE06 is a screened hybrid. A hyperfine coupling, as ESR or ENDOR sees it, is between the cell's one unpaired electron and a nucleus, with the atoms at rest, scalar relativity and no spin–orbit coupling. It has an isotropic (Fermi contact) part and a dipolar one, and its principal values include both. The core's polarisation is included for O, and left out for the metals. The nuclear g-factors are 5.586 for ¹H, −0.758 for ¹⁷O, 1.231 for ¹¹⁵In, 1.344 for ⁶⁹Ga and 0.350 for ⁶⁷Zn, from PySCF's table. An atom's spin is that within its own sphere, so the atoms' spins add up to less than one, and H's small sphere holds only about 37% of a neutral H atom's. The spread is the share of the atoms over which the spin lies, by the participation ratio of their spins' sizes. The pattern's standard deviation is that in field of all the ESR lines together, resolved splittings included, from the couplings of all the cell's In, Ga and H, taken as those isotopes, over all directions, at a g of 2 and in a much greater field. It isn't one line's width, and where one nucleus gives most of it, ESR may see separate lines. In, Ga and Zn count as bonded to O within 2.65, 2.35 and 2.5 Å, and to H within 2.45, 2.2 and 2.25, and H to O within 1.3.", "film's_making": "The film is modelled by 7 cubic, periodic and stoichiometric cells of 156 atoms, with no surface and no hydrogen of their own. A learned potential cooled each from a melt, at 10 K/ps from 1,900 to 700 K, at no pressure. 1 more of this film's cells was dropped for beginning to crystallise. r²SCAN relaxed the cells to zero pressure, though a cube keeps a shear stress of about 1 GPa, and aged them: it put a vacancy (neutral, and +2) or a proton at each O, or a hydride beside each metal atom, relaxed, undid that and relaxed again, and kept any form that was over 0.04 eV lower with no O–O or metal–metal bond. A wider search can still find lower ones. A sputtered or ALD film isn't made so, and its structure may differ.", "known_errors": "Such a form is almost never the stable one, and many sites have none. Of about 2,100, 99% lay over the mean of the two neighbouring charges in HSE06, and a neutral H atom by 1.7 to 3.2 eV. In eight small radicals in r²SCAN, each element's largest principal values were on average within 3% of those of PySCF with all electrons. In another, whose spin lies in a p orbital of O, r²SCAN's isotropic part there was 50% too large, and HSE06's 4%. At a Zn with spin in its d shell, the core's term that is left out can exceed the isotropic coupling. In six defects' cells in r²SCAN, four k-points moved the largest isotropic coupling by at most 3%, though in three the gap closed, so a larger cell, which wasn't tried, might not hold the electron so. LAK's and HSE06's values are at r²SCAN's structure, and would differ at their own. No second code has repeated a film.", "lab_check": "Against the largest principal values at ten nuclei, of interstitial Zn in ZnSe, H in CaF₂, muonium in MgO and the radicals ZnH, GaO and InO, HSE06's median miss was 5%, with eight within 30%, which passes our bars of 15% and three quarters. r²SCAN's was 5%, and LAK's 6%. But the only Ga and In among them, in GaO and InO, were 46 and 68% too small in HSE06, 30 and 44% in r²SCAN, and 10 and 12% in LAK. We found no measured coupling of a vacancy, or in a film.", "series": "Hyperfine couplings: single H atoms in oxygen vacancies in amorphous In–Zn oxide (In:Zn = 1:2)", "cell": {"name": "cell 3, site 80", "atoms_with_no_defect": "In24 Zn48 O84", "side_Å": 12.44, "film's_density_g/cm³": 6.17}, "charge": "0", "hydrogen_is": "H on metal", "metals_about_the_vacant_site_in_the_perfect_film": "Zn4", "atoms_within_4_Å_of_the_defect_or_described_below,_by_their_numbers_in_this_cell,_xyz_in_Å": "the vacant site: 0.08 0.03 -0.27; H 155: 0.00 0.00 0.00; Zn 71: -1.23 1.08 0.08; Zn 32: 1.50 -0.41 0.66; Zn 41: 1.21 1.39 -1.76; O 143: 2.63 0.06 -0.95; O 97: -2.39 -1.08 -0.50; O 87: -1.15 2.17 -1.67; O 114: 0.33 0.15 -3.13; O 86: 1.68 0.83 2.22; O 120: 1.53 2.70 -0.33; O 154: 1.65 -2.22 1.33; O 104: -0.83 2.67 1.31; Zn 62: 2.00 -0.85 -2.66; Zn 50: 1.15 2.68 1.56; Zn 56: -2.01 -1.85 -2.21; O 113: -3.10 1.38 0.75; Zn 64: -2.76 -2.01 1.20; Zn 34: -0.20 3.65 -0.80; O 117: 2.07 -2.64 -1.96; Zn 45: -0.87 1.68 -3.64; Zn 70: 1.89 -3.45 -0.17; Zn 26: -3.87 0.31 -0.64; O 129: -1.35 0.54 3.71; In 11: -1.26 -3.87 -0.33; In 7: -2.79 -4.76 2.61; O 152: -0.65 -4.50 1.63; O 121: -1.72 -5.48 -1.64", "electrons": "one more than O²⁻, OH⁻, H⁻ and H₂ need", "spin's_spread": {"r²SCAN": 0.042, "LAK": 0.038, "HSE06": 0.033}, "atom_with_the_most_spin_in_its_sphere": {"r²SCAN": "In 11", "LAK": "In 11", "HSE06": "In 11"}, "nuclei,_which_are_any_H_and_the_atoms_with_the_most_spin_or_contact_density": [{"nucleus": "¹H of atom 155", "neighbours_(and_how_many_O_each_metal_has)": "Zn at 1.64 Å (3 O), Zn at 1.69 Å (3 O); nearest O at 2.67 and 2.79 Å", "spin_in_s,_p_and_d": {"r²SCAN": "0.003 0.000 0.000", "LAK": "0.002 0.000 0.000", "HSE06": "0.002 0.000 0.000"}, "isotropic_coupling_MHz": {"r²SCAN": 10.6, "LAK": 9.1, "HSE06": 8.2}, "principal_values_MHz": {"r²SCAN": [9.3, 9.9, 12.6], "LAK": [7.7, 8.3, 11.2], "HSE06": [6.8, 7.3, 10.5]}}, {"nucleus": "¹¹⁵In of atom 11", "neighbours": "O at 2.13, 2.14 and 2.15 Å; nearest metal Zn at 2.84 Å", "from_the_defect_Å": 4.09, "in_the_perfect_film": "O at 2.12, 2.17, 2.19, 2.20, 2.26 and 2.37 Å; nearest metal Zn at 3.01 Å", "moved_from_there_Å": 2.55, "spin_in_s,_p_and_d": {"r²SCAN": "0.167 0.089 -0.004", "LAK": "0.181 0.097 -0.010", "HSE06": "0.202 0.088 -0.001"}, "isotropic_coupling_MHz": {"r²SCAN": 5342, "LAK": 5873, "HSE06": 5795}, "principal_values_MHz": {"r²SCAN": [5254, 5260, 5512], "LAK": [5773, 5783, 6062], "HSE06": [5698, 5706, 5982]}}, {"nucleus": "¹⁷O of atom 152", "neighbours_(and_how_many_O_each_metal_has)": "Zn at 2.05 Å (4 O), In at 2.14 Å (3 O), In at 2.20 Å (6 O), In at 2.36 Å (6 O)", "from_the_defect_Å": 4.83, "in_the_perfect_film": "Zn at 2.03 Å (4 O), Zn at 2.04 Å (4 O), In at 2.16 Å (6 O), In at 2.26 Å (6 O)", "moved_from_there_Å": 0.2, "spin_in_s,_p_and_d": {"r²SCAN": "0.005 0.076 0.000", "LAK": "0.005 0.077 0.000", "HSE06": "0.006 0.080 0.000"}, "isotropic_coupling_MHz": {"r²SCAN": -43.0, "LAK": -45.3, "HSE06": -44.6}, "principal_values_MHz": {"r²SCAN": [-28.1, -28.5, -72.4], "LAK": [-31.2, -31.7, -72.9], "HSE06": [-28.5, -29.0, -76.2]}}, {"nucleus": "¹⁷O of atom 121", "neighbours_(and_how_many_O_each_metal_has)": "Zn at 2.00 Å (4 O), Zn at 2.07 Å (4 O), In at 2.13 Å (3 O), In at 2.22 Å (5 O)", "from_the_defect_Å": 5.96, "in_the_perfect_film": "Zn at 1.94 Å (4 O), Zn at 2.00 Å (4 O), In at 2.19 Å (6 O), In at 2.20 Å (5 O)", "moved_from_there_Å": 0.38, "spin_in_s,_p_and_d": {"r²SCAN": "0.005 0.060 0.000", "LAK": "0.006 0.064 0.000", "HSE06": "0.006 0.062 0.000"}, "isotropic_coupling_MHz": {"r²SCAN": -47.3, "LAK": -49.6, "HSE06": -52.7}, "principal_values_MHz": {"r²SCAN": [-35.1, -35.6, -71.1], "LAK": [-37.8, -38.5, -72.6], "HSE06": [-39.6, -40.3, -78.1]}}, {"nucleus": "⁶⁷Zn of atom 70", "neighbours": "O at 1.95, 1.96, 1.98 and 2.04 Å; nearest metal Zn at 2.74 Å", "from_the_defect_Å": 3.92, "in_the_perfect_film": "O at 1.94, 1.95, 2.02 and 2.02 Å; nearest metal Zn at 2.80 Å", "moved_from_there_Å": 0.12, "spin_in_s,_p_and_d": {"r²SCAN": "-0.001 0.002 0.012", "LAK": "-0.002 0.001 0.013", "HSE06": "0.000 0.002 0.009"}, "isotropic_coupling_MHz": {"r²SCAN": -4.4, "LAK": -9.7, "HSE06": -2.2}, "principal_values_MHz": {"r²SCAN": [-0.4, -6.2, -6.7], "LAK": [-5.3, -11.6, -12.2], "HSE06": [1.4, -3.8, -4.3]}}, {"nucleus": "⁶⁷Zn of atom 56", "neighbours": "O at 1.90, 1.92 and 1.96 Å; nearest metal In at 2.86 Å", "from_the_defect_Å": 3.41, "in_the_perfect_film": "O at 1.92, 1.97, 2.02 and 2.08 Å; nearest metal Zn at 2.97 Å", "moved_from_there_Å": 1.58, "spin_in_s,_p_and_d": {"r²SCAN": "-0.005 -0.001 0.018", "LAK": "-0.006 -0.002 0.018", "HSE06": "-0.004 0.000 0.015"}, "isotropic_coupling_MHz": {"r²SCAN": -22.7, "LAK": -28.0, "HSE06": -20.1}, "principal_values_MHz": {"r²SCAN": [-20.6, -20.7, -26.7], "LAK": [-25.7, -26.2, -32.1], "HSE06": [-17.9, -18.7, -23.7]}}, {"nucleus": "¹¹⁵In of atom 7", "neighbours": "O at 2.13, 2.14, 2.15, 2.15, 2.27 and 2.36 Å; nearest metal Zn at 3.08 Å", "from_the_defect_Å": 6.1, "in_the_perfect_film": "O at 2.11, 2.16, 2.17, 2.21, 2.26 and 2.27 Å; nearest metal Zn at 2.93 Å", "moved_from_there_Å": 0.21, "spin_in_s,_p_and_d": {"r²SCAN": "0.001 0.000 0.000", "LAK": "0.001 0.000 0.000", "HSE06": "0.001 0.000 0.000"}, "isotropic_coupling_MHz": {"r²SCAN": 33.3, "LAK": 25.1, "HSE06": 36.1}, "principal_values_MHz": {"r²SCAN": [32.7, 33.0, 34.4], "LAK": [24.6, 24.8, 26.0], "HSE06": [35.4, 35.6, 37.3]}}], "ESR_pattern's_standard_deviation_mT": {"whole": {"r²SCAN": 548.3, "LAK": 602.8, "HSE06": 594.8}, "without_the_nucleus_that_adds_most": {"r²SCAN": 5.0, "LAK": 3.6, "HSE06": 5.0}}, "run_times": ["r²SCAN single point with spin, and hyperfine couplings, in VASP (156 atoms): 1,919 s on 16 vCPUs (Intel Xeon).", "LAK single point with spin, and hyperfine couplings, in VASP (156 atoms): 1,348 s on 16 vCPUs (Intel Xeon).", "HSE06 single point with spin, and hyperfine couplings, in VASP (156 atoms): 4,058 s on 32 vCPUs (AMD EPYC)."]}